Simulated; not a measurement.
{"formula": "ScFeC2", "space_group": "P4/nmm", "property": "orbital make-up of the electronic states", "method": {"name": "r²SCAN, with Löwdin's projections of the states", "program": "our DFT code", "known_error": "In our tests on 61 crystals, our DFT code and VASP agreed within 0.05 eV on a centre and 1 point on a share nine times in ten, but another choice of orbitals often changes a share by 10 to 60% of itself, and typically moves a centre by 0.1 eV, or by 0.3 for an early metal's d and 0.7 for a metal's p."}, "notes": ["Our DFT code projects the states on free atoms' orbitals, made orthogonal by Löwdin's method, and our own script averages over energy, so counts and shares are approximate.", "A shell's centre is the mean energy of the middle 80% of its filled states, over all its element's atoms, and its marks are the means around their 10% and 90% points. Its count includes its share of the bonds, so a formally empty shell has one too.", "Energies are from the Fermi level, and states are counted down to −12 eV, or −17 for Sc 3d and C 2p. A shell may have gaps between its marks, so its centre is a mean and needn't be a level. Weight in a distant band can pull a mark far out, and the centre too.", "Densities of states are of both spins, and are converged to about 5%, except beside narrow peaks and in dips. Those at the Fermi level are averaged over about 0.1 eV, so beside a steep edge they take in its tail.", "The rest of the states lies in shells that aren't named, such as most elements' outer s, or in no orbital, as between the atoms. Most metals' empty p shells aren't projected on, so their neighbours' counts and shares take in part of that weight.", "The d shell of Sc is wide enough to take in part of the neighbours' states, so its weight in the filled states and at the Fermi level can be too high.", "The remaining notes are on the crystal's structure and ground state.", "r²SCAN puts the magnetic metals Cr, Fe and Co too low in energy beside many of their compounds, so one that has been made can seem unstable, most of all where that element is among its competing phases.", "r²SCAN can give a metal moments that are too large, or that the real one lacks, and can choose the wrong order."], "caution": "The crystal's structure or ground state is in some doubt; see the notes after the results.", "values": {"filled_shells": {"Sc 3d": {"electrons_per_atom": 1.8, "centre_eV": -3.27, "lower_mark_eV": -9.0, "upper_mark_eV": -0.7}, "Fe 3d": {"electrons_per_atom": 6.7, "centre_eV": -2.65, "lower_mark_eV": -5.6, "upper_mark_eV": -0.8}, "C 2p": {"electrons_per_atom": 3.3, "centre_eV": -5.12, "lower_mark_eV": -10.0, "upper_mark_eV": -1.4}}, "states_at_the_fermi_level_per_eV_per_atom": 0.27, "mean_states_per_eV_per_atom_in_ranges_from_the_fermi_level": {"−1.5 to 0 eV": 0.45, "−0.3 to 0 eV": 0.23, "0 to 0.3 eV": 0.29, "0 to 1.5 eV": 0.39}, "shares_at_the_fermi_level_percent": {"Fe 3d": 47, "C 2p": 27, "Sc 3d": 20, "the rest": 6}, "states_at_the_fermi_level_per_eV_per_atom_of_its_element": {"Sc 3d": 0.22, "Fe 3d": 0.51, "C 2p": 0.15}}, "structure": {"origin_choice": 2, "cell": {"a": 3.328, "c": 7.491}, "sites": [["Sc", "2c", 0.25, 0.25, 0.3484], ["Fe", "2a", 0.75, 0.25, 0], ["C", "2c", 0.25, 0.25, 0.6421], ["C", "2c", 0.25, 0.25, 0.8266]], "relaxed_in": "r²SCAN", "starting_structure": "a calculated one from the Materials Project"}, "ground_state": {"method": "r²SCAN", "program": "our DFT code", "energy_above_hull_meV_per_atom": 39, "magnetic_order": "antiferromagnetic"}, "notes_on_the_results": {"notes": ["Within 1.5 eV of the Fermi level the density of states, per eV and atom and averaged over about 0.1 eV, is highest (0.81) at −0.80 eV. It stays above half of that from −1.23 to −0.48 eV. Within 1.5 eV of the Fermi level it is lowest (0.20) at +0.50 eV.", "The remaining notes are on the crystal's structure and ground state.", "Learned potentials relaxed some other structures of this formula and put them higher, and DFT didn't calculate them, so one may still be lower."]}, "run_times": {"this_property": ["Our DFT code, r²SCAN single point with density of states (16 atoms, 363 k-points, 2,000-point k-mesh for the density of states, spin-polarised): 24 s on 16 vCPUs (AMD EPYC)."]}}